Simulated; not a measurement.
{"step": "RuF* → Ru* + F*", "covered_by": "SiF*, 8 in the cell, or 7.9 a nm²", "face": "Ru(0001)", "about": "Part of a network of reactions for the thermal atomic layer deposition of Ru on itself. The slab was cut from the crystal at rev-vdW-DF2's lattice (a = 2.711, c = 4.276 Å), and is 6.4 Å thick, with its lowest 50% of atoms held. In rev-vdW-DF2's tests of this slab with Cl, CO and an adatom, a finer k-mesh than the energies' moved an energy of adsorption by up to 0.01 eV (0.5%), a wider cell (where the site was the same) by 0.01 eV (0.6%), and more held layers by 0.07 eV (3.3%), where the percentages are of those energies' mean size.", "method": "Plane-wave PAW DFT in our DFT code. rev-vdW-DF2 made the structures and vibrations, from starts that learned potentials proposed, and r²SCAN+rVV10, optB88-vdW and RPBE are single points on those structures. optB88-vdW is close kin to rev-vdW-DF2, so their agreement shows little. RPBE has no dispersion, so it binds large fragments too weakly, to the slab and to each other. A star marks what is adsorbed. Energies are electronic, with no zero-point energy unless they say so. PET-MAD ran with D3 dispersion. The slab is Ru64, with its lowest 32 atoms held, in a cell of 1.02 nm² by 22.5 Å, with a dipole correction. Its k-mesh is 2×2 shifted for structures and 3×3 shifted for energies, which are extrapolated from a Gaussian smearing of 0.2 eV. Each energy had a search for lower electronic states. rev-vdW-DF2's also tested for a magnet, and the other methods have spin only where it found one. In a bond or a structure the slab's atoms are marked (s) and the layer's (l), and z is from the slab's highest atom under the layer alone. Atoms count as bonded within 1.22 times the sum of their covalent radii plus 0.1 Å, and hollows of different stacking aren't told apart. Wavenumbers are with the slab held still, so by the reduced mass the stretch of a bond to one of its atoms is too low, by up to about half where that atom is much the lighter. The layer is held still too, so the stretch of a heavy atom's bond to one of its light atoms can be several times too low. The layer's copies are spectators, and whatever the equation names is added to them. Every structure has that same count, which stay whole on the slab but are arranged anew, and its energy is taken against the layer alone, as its own search arranged it, which needn't be the lowest way. What is added can squeeze the spectators into the rest of a small cell, which can cost more than on a wide face at this coverage. Only a metal atom that is added, bare or in a complex, may bond to spectators, and not if one of its ligands is their like. Any other bond to one counts as another species, and so as another step. Whether such a layer would form, or last at a process's temperature, isn't tested here. Each reactant and product is at its lowest found, in a cell of its own with the whole layer.", "the_layer_alone_in_rev-vdW-DF2": {"copies_by_their_bonds": {"Si to 3 Ru": 8}, "contacts_of_bonding_length_between_copies": {"Si–Si": 4}}, "search": "The learned potential PET-MAD began 18 scans and 40 guesses with the bonds half made, tried tops in 80 further arrangements of the spectators, and refined the lowest. DFT tried 3 of its lowest paths, and a lower one may exist. Moves between sites, of the spectators too, are taken to be faster than the step.", "known_errors": ["Against 15 barriers of small molecules on Ru, Rh, Ir and NiAl, derived from measurements (three are those of functionals that match molecular beams, one of them RPBE), the mean absolute error was 0.41 eV (46% of the mean size) in rev-vdW-DF2, 0.50 (55%) in r²SCAN+rVV10, 0.35 (39%) in optB88-vdW and 0.16 (18%) in RPBE. On average rev-vdW-DF2 put the 7 from the gas 0.56 eV (77%) too low, the 5 splittings on the surface 0.29 eV (31%) too low and the 3 recombinations 0.28 eV (22%) too high. In rev-vdW-DF2, 29 differences between them of over 0.2 eV (0.87 on average) were 58% off, and 86% had the right sign. So rev-vdW-DF2 missed our pass mark (0.2 eV and 25%, with differences under 50% off and 85% right in sign). RPBE met it. Trends between faces are barely tested. No measured case had a halogen, a precursor or a large ligand, or was on Mo or a silicide.", "In all 26 whole reactions that were checked against tabulated enthalpies (of metal halides, carbonyls and RuO₄), all four methods put the way from the gaseous precursor to the film too far uphill, by a mean 1.6 to 1.9 eV a molecule (47% to 57% of the mean size). Their spread doesn't show this error, and how it's shared among the steps is unknown.", "That check is of clean faces. Among spectators only two values were checked, water's binding among O on Ru and CO's barrier to burning among O on Rh (with 0.44 of a layer, against the measured 0.5), and the mean absolute error was 0.18 eV (20% of the mean size) in rev-vdW-DF2, 0.33 (37%) in r²SCAN+rVV10, 0.18 (21%) in optB88-vdW and 0.27 (30%) in RPBE. These are too few for a pass.", "A lower arrangement may exist. A fragment that is no step's reactant has seldom had such a start.", "Of 161 random states and tops on covered faces, a search twice as long from another seed found one lower by over 0.1 eV for 29 (18%), by 1.12 eV at most, and only a higher one for 25. It found one for 1 of the 2 that had none.", "In 14 random cases with no spin in the narrower cells, VASP's r²SCAN+rVV10 gave the saddles' heights over their two ends within 0.008 eV of this program's on average (1.0% of their mean size), and 0.04 eV at worst."], "outcome": "The top is a saddle that was converged on DFT's forces, with a negative curvature along its mode. DFT relaxations from its two sides gave the structures before and after it. Those could stop at 0.05 eV/Å, so either may be a shelf and no true minimum.", "top_above_the_reactants_eV": {"covered": {"r²SCAN+rVV10": 1.91, "optB88-vdW": 1.81, "RPBE": 1.92}, "clean": {"r²SCAN+rVV10": 1.07, "optB88-vdW": 1.09, "RPBE": 1.28}}, "top_above_the_products_eV": {"covered": {"r²SCAN+rVV10": 1.79, "RPBE": 1.94}, "clean": {"r²SCAN+rVV10": 0.42, "optB88-vdW": 0.4, "RPBE": 0.37}}, "reaction_energy_eV": {"covered": {"rev-vdW-DF2": -0.02, "r²SCAN+rVV10": 0.11, "optB88-vdW": -0.04, "RPBE": -0.02, "range": "0.15 eV, of values near zero (0.15 eV without RPBE)", "signs": "differ"}, "clean": {"rev-vdW-DF2": 0.7, "r²SCAN+rVV10": 0.65, "optB88-vdW": 0.68, "RPBE": 0.92}}, "rise_of_the_top_from_the_clean_face_eV": {"r²SCAN+rVV10": 1.27, "optB88-vdW": 1.12, "RPBE": 1.27, "signs": "agree"}, "rates": {"about": "By transition-state theory, at kT/h over the highest in free energy of the top and the two sides, with no tunnelling, diffusion or count of equivalent paths. Where two fragments meet, a constant is per site, and is to be multiplied by both coverages. The adsorbate's atoms vibrate harmonically on a rigid slab, with imaginary modes and those under 50 cm⁻¹ raised to that, which understates the entropy of what is loosely bound. They leave out the layer's own vibrations and the entropy of its arrangements.", "°C": [200, 300, 400], "forward": {"rev-vdW-DF2_zero_point_change_to_the_top_eV": -0.02, "rev-vdW-DF2_prefactor_over_the_top_at_300_°C_per_s": "2.7e+12", "log10_rate_constant_per_s": {"rev-vdW-DF2": [-7.1, -3.6, -1.2], "r²SCAN+rVV10": [-7.7, -4.2, -1.7], "optB88-vdW": [-6.7, -3.3, -1.0], "RPBE": [-7.9, -4.3, -1.8], "range": [1.2, 1.0, 0.8], "range_without_RPBE": [1.0, 0.9, 0.7]}}, "backward": {"rev-vdW-DF2_zero_point_change_to_the_top_eV": -0.01, "rev-vdW-DF2_prefactor_over_the_top_at_300_°C_per_s": "5.2e+12", "log10_rate_constant_per_s": {"rev-vdW-DF2": [-7.0, -3.5, -1.1], "r²SCAN+rVV10": [-6.3, -2.9, -0.6], "optB88-vdW": [-6.9, -3.4, -1.0], "RPBE": [-7.9, -4.3, -1.7], "range": [1.6, 1.4, 1.1], "range_without_RPBE": [0.7, 0.6, 0.5]}}}, "in_rev-vdW-DF2": {"apart": {"RuF*": "Ru to 3 Ru; Ru to a spectator's Si (×3)", "Ru*": "Ru to 3 Ru; Ru to a spectator's Si (×5)", "F*": "F to 1 Ru"}, "along_the_path": {"before": {"eV_against_the_top_on_the_structures_mesh": -1.12, "parting_Ru1–F2_Å": 1.87, "bonded": "Ru to 3 Ru; Ru to a spectator's Si (×2)"}, "top": {"eV_against_the_top_on_the_structures_mesh": 0.0, "parting_Ru1–F2_Å": 4.67, "bonded": "Ru to 3 Ru; F to 1 Ru; Ru to a spectator's Si (×2)"}, "after": {"eV_against_the_top_on_the_structures_mesh": -0.18, "parting_Ru1–F2_Å": 4.97, "bonded": "Ru to 3 Ru; F to 2 Ru; Ru to a spectator's Si (×2)"}}, "at_the_top": {"bonds_to_the_slab_Å": {"Ru1–Ru(s)": [2.57, 2.58, 2.91], "F2–Ru(s)": [2.04]}, "bader_charge_e": -0.98, "bader_charges_e": {"Ru1": -0.34, "F2": -0.64}, "work_function_eV": {"the_layer_alone": 6.11, "with_it": 6.1}, "wavenumbers_cm-1": "88i 127 147 153 190 395", "to_the_nearest_spectators_Å": ["Ru1–Si(l) 2.33", "Ru1–Si(l) 2.39", "F2–Si(l) 3.11"], "structure_Å": "Ru1 0.00 0.00 2.01; F2 1.45 -4.43 1.73; Ru(s) -0.41 -1.34 -0.14; Ru(s) -1.76 0.91 -0.12; Ru(s) 0.86 0.92 -0.24; Ru(s) 0.96 -3.76 -0.13; Si(l) -1.18 2.01 1.89; Si(l) 2.10 1.12 1.83; Si(l) -1.56 -5.20 1.66"}}, "run_times": ["a search for a fragment's layers with the learned potential PET-MAD (104 atoms): 1,138 s on 16 vCPUs (AMD EPYC).", "anneals by molecular dynamics, and relaxations with a learned potential, and not DFT (80 atoms): 118 s on one shared H100.", "relaxations with a learned potential, and not DFT (80 atoms): 2 s on one shared H100.", "rev-vdW-DF2 relaxation of a slab in our DFT code, 5 runs (80 atoms): 38 to 113 s each on 16 vCPUs (AMD EPYC).", "rev-vdW-DF2 single point on a slab in our DFT code, with a search for lower electronic states, 3 runs (80 to 82 atoms): 89 to 388 s each on 16 vCPUs (AMD EPYC, Intel Xeon).", "a search for a fragment's poses with the learned potential PET-MAD (66 atoms): 97 s on 16 vCPUs (AMD EPYC).", "a search for a step's saddles with the learned potential PET-MAD, 2 runs (66 to 82 atoms): 668 to 1,479 s each on 16 vCPUs (AMD EPYC).", "a search for a fragment's poses among spectators with the learned potential PET-MAD (82 atoms): 415 s on 16 vCPUs (Intel Xeon).", "rev-vdW-DF2 search for a saddle and its ends in our DFT code, with the learned potential PET-MAD choosing the steps (82 atoms): 3,490 s on 16 vCPUs (AMD EPYC).", "r²SCAN+rVV10 single point on a slab in our DFT code, with a search for lower electronic states, 2 runs (80 to 82 atoms): 117 to 141 s each on 16 vCPUs (AMD EPYC).", "optB88-vdW single point on a slab in our DFT code, with a search for lower electronic states, 2 runs (80 to 82 atoms): 40 to 212 s each on 16 vCPUs (AMD EPYC, Intel Xeon).", "RPBE single point on a slab in our DFT code, with a search for lower electronic states, 2 runs (80 to 82 atoms): 31 to 37 s each on 16 vCPUs (AMD EPYC).", "rev-vdW-DF2 force constants of an adsorbate by finite differences in our DFT code (82 atoms): 342 s on 16 vCPUs (Intel Xeon)."]}